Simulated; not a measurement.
{"formula": "Ga3AlP4", "space_group": "P-43m", "property": "point defect", "of": {"defect": "interstitial P"}, "method": {"name": "r²SCAN supercell at one k-point, searched from several starting structures in PBEsol, corrected for its size, and set against HSE06's band edges, with the energies of the states that are stable or nearly so from a larger supercell of 96 atoms", "program": "VASP 6.6.1, with our DFT code for the band edges and the permittivity, and pydefect 0.10.1 for the correction", "known_error": "This sort of defect wasn't checked systematically, but donors' levels deeper than 0.1 eV were 0.4 eV from measured ones on average, and anion vacancies' 0.6 eV; formation energies were 0.5 eV off for Schottky and Frenkel pairs, nearly all in halides, and a like calculation of neutral oxygen vacancies was 0.8 eV off; those tests had no larger supercell."}, "notes": ["The remaining notes are on the crystal's structure and ground state.", "The gap in r²SCAN is typically 20 to 30% too narrow, by our tests."], "caution": "Some of these results are doubtful; see the notes after them.", "structure": {"cell": {"a": 5.46}, "sites": [["Ga", "3c", 0, 0.5, 0.5], ["Al", "1a", 0, 0, 0], ["P", "4e", 0.25, 0.25, 0.25]], "relaxed_in": "r²SCAN", "starting_structure": "an ordered model of a disordered alloy, made by putting other elements into a structure from the Materials Project or the Crystallography Open Database and relaxing it with the learned potential PET-OMat"}, "values": {"host_band_gap_eV": 2.29, "stable_charges": [1, 0, -1], "transition_levels": [{"charges": "+1/0", "above_valence_band_eV": 1.12, "below_conduction_band_eV": 1.17}, {"charges": "0/-1", "above_valence_band_eV": 1.28, "below_conduction_band_eV": 1.01}], "formation_energy_with_fermi_level_at_valence_band_top_eV": {"+3": 2.88, "+2": 2.79, "+1": 2.62, "0": 3.74, "-1": 5.02}, "formation_energy_with_fermi_level_in_mid_gap_eV": 3.74, "growth_for_these_energies": {"favours_the_defect": "most", "chemical_potentials_from_elements_at_0_K_eV": {"P": 0.0}, "in_equilibrium_with": ["elemental P"]}, "opposite_growth": {"chemical_potentials_from_elements_at_0_K_eV": {"P": -1.05}, "in_equilibrium_with": ["elemental Ga", "solid AlP from the Materials Project"], "adds_to_formation_energy_eV": 1.05}, "unpaired_electrons": {"+1": 0, "0": 1, "-1": 0}, "capture_of_a_carrier": {"charge_before": 1, "captures": "electron", "zero_phonon_line_eV": 1.17, "relaxation_energy_eV": 0.67, "mean_phonon_energy_meV": null, "huang_rhys_factor": null, "classical_barrier_to_nonradiative_capture_eV": null, "emission_peak_if_radiative_eV": 0.5, "emission_width_at_300_K_eV": 0.44}}, "ground_state": {"method": "r²SCAN", "program": "our DFT code", "energy_above_hull_meV_per_atom": 3, "magnetic_order": "none"}, "notes_on_the_results": {"notes": ["Charges from +3 to −3 were calculated, in a supercell of 48 atoms whose images lie 9.5 Å apart. There, at one mean-value k-point, away from Γ, VASP relaxed 38 defect structures with PBEsol, and then, with r²SCAN, the best at each charge that the defect held. A relaxation stops, often at its first step in the second functional, once it is predicted to gain under 4 meV more in the first or 8 meV in the second, and that gain is counted. One that runs out of steps may have up to 50 meV left. The size correction (after Kumagai and Oba) uses a static permittivity of 10.9.", "Aligned by the mean electrostatic potential, HSE06's valence-band top lies 0.27 eV below r²SCAN's, and its conduction-band bottom 0.13 eV above r²SCAN's, whose gap is 1.89 eV with the supercell's settings. Unless it is said below, a deep level stays put while those edges move, so its depth changes by that edge's shift.", "With r²SCAN, VASP also relaxed the states that are stable or nearly so in a larger supercell, of 96 atoms whose images lie 13.4 Å apart, and corrected them likewise. That changed their energies by 0.00 eV at +3, −0.03 eV at +2, +0.09 eV at +1, −0.01 eV at 0 and −0.03 eV at −1. The results include those changes, while the structures, the relaxation that follows a capture and any other state's energy are the first cell's. Counting from the valence-band top, the first cell alone gave (+1/0) at 1.22 eV; (0/−1) at 1.30 eV.", "At a charge of −1, it has 1 P at 2.16 Å, 1 Ga at 2.22 Å and 1 Al at 2.33 Å, and one P atom has moved 1.0 Å away from it. At a charge of 0, with one unpaired electron and 65% of the atoms' spin on two P, it has 1 P at 2.10 Å, 1 Ga at 2.25 Å and 1 Al at 2.43 Å, and one P atom has moved 0.9 Å away from it. At a charge of +1, it has 2 P at 2.20 Å and 1 Ga at 2.23 Å, and one Ga atom has moved 0.9 Å away from it.", "At a charge of +3 it or the atoms near it can rearrange, but the best such structure that was found misses being stable by 0.26 eV where it comes nearest: it has 4 P at 2.31 to 2.35 Å.", "These energies put the crystal 3 meV per atom above its competing phases of other formulas, which is within the functional's error, so it is taken as level with them, which narrows the chemical potentials' range or fixes them.", "At a charge of +1 the defect can capture an electron from the conduction-band bottom, which frees 1.17 eV. The atoms then rearrange, by 14.4 amu^½ Å in mass-weighted distance, and give 0.67 eV to phonons, so the emission peaks at 0.50 eV. Of that relaxation, 0.04 eV is the correction for the cell's size, mostly for the ions' polarisation beyond it. The motion and its forces are only those within the cell. An atom moves by 1.5 Å or more, so that distance is too long if a like site lies nearer. By the forces that set off that motion, the phonons' mean energy is 8 meV, and so the Huang–Rhys factor is 82. That makes the band 0.17 eV wide at half its height in the cold, and 0.44 eV at 300 K. The two states' parabolas cross 0.09 eV up, which is the classical barrier to capture without light. Any error in HSE06's gap passes into these energies. One pair of parabolas doesn't describe so long a move, so the phonons' energy, the Huang–Rhys factor and the barrier can't be trusted. In our tests in GaN, this method's emission peaks were 0.15 to 0.9 eV too low.", "With the Fermi level at the valence-band top, the formation energy is 11.54 eV at a charge of −3. By these runs that charge is never stable, and in a larger cell the defect may not keep it.", "The size correction reaches 2.0 eV in the first supercell, so the energy at a charge of +3 is less sure. The charge 0 is stable by only 0.08 eV, which is within this method's error, so it may not be stable at all. Each charge's spin was chosen in PBEsol, at a k-point that splits degenerate levels, so a higher one may be the true one. Only its likeliest places were calculated, so a lower one may have been missed. Only the nearest neighbours are listed, so longer bonds may be left out."]}, "run_times": {"this_property": ["Our DFT code, r²SCAN single point (8 atoms, 54 k-points): 4 s on 4 vCPUs (AMD EPYC).", "Our DFT code, HSE06 single point with band energies (8 atoms, 54 k-points, bands at 2 k-points): 17 s on 16 vCPUs (AMD EPYC).", "Our DFT code, r²SCAN single point with band energies (8 atoms, 108 k-points, bands at 4 k-points): 5 s on 4 vCPUs (AMD EPYC).", "Our DFT code, r²SCAN DFPT Γ-point phonons, permittivity and Born charges with their ground state (8 atoms, 5×5×5 k-mesh, 5×5×5 k-mesh for the density and further k-points of its own for the field's response): 19 s on 16 vCPUs (AMD EPYC).", "pydefect, finite-size charge corrections, 45 runs: 1 to 3 s each on 4 vCPUs, summing to 1.7 min.", "Its runs, timed or not, include those on the perfect crystal, and any on an element, but not those behind its hull of competing phases."]}}